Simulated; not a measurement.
{"formula": "Li2SrBr4", "space_group": "C2/m", "property": "band gap", "method": {"name": "HSE06, without phonons or spin–orbit coupling, but for the values that name the coupling", "program": "dft"}, "caution": "The crystal's structure or ground state is in some doubt; see the notes after the results.", "values": {"band_gap_eV": 5.79, "gap_type": "direct", "valence_top_at": "Γ", "conduction_bottom_at": "Γ", "least_direct_gap_eV": 5.79, "band_gap_with_spin_orbit_eV": 5.69}, "structure": {"cell": {"a": 13.768, "b": 4.494, "c": 6.94, "beta": 104}, "sites": [["Li", "4i", 0.3173, 0, 0.402], ["Sr", "2a", 0, 0, 0], ["Br", "4i", 0.1332, 0, 0.4232], ["Br", "4i", 0.3702, 0, 0.0858]], "relaxed_in": "r²SCAN+rVV10", "starting_structure": "a calculated one from the Alexandria database"}, "ground_state": {"method": "r²SCAN+rVV10", "program": "dft", "energy_above_hull_meV_per_atom": 53, "band_gap_eV": 5.19, "magnetic_order": "none"}, "notes_on_the_results": {"notes": ["The gap with spin–orbit coupling is HSE06's, less the 0.10 eV that the coupling takes from the gap in r²SCAN on this structure.", "The remaining notes are on the crystal's structure and ground state.", "Learned potentials relaxed some other structures of this formula and put them higher, and DFT didn't calculate them, so one may still be lower."], "on_the_method": {"known_error": "In our tests on ten ionic halides to which it gave 4 to 6 eV, HSE06 was 1.1 to 2.6 eV narrower than the measured band gap."}}, "run_times": {"this_property": ["HSE06 single point with band energies (7 atoms, 36 k-points, bands at 3 k-points): 10 s on 16 vCPUs (AMD EPYC).", "r²SCAN single point, 2 runs (7 atoms): 4 s (50 k-points) and 7 s (225 k-points) on 4 vCPUs (AMD EPYC).", "r²SCAN single point with band energies, 2 runs (7 atoms, 50 k-points): 4 s (bands at 5 k-points) and 9 s (bands at 97 k-points) on 4 vCPUs (AMD EPYC).", "r²SCAN+SOC single point with band energies (7 atoms, 50 k-points, with a search for the band edges over many further k-points): 4 s on 16 vCPUs (AMD EPYC).", "Together these used 5.3 vCPU-minutes.", "Of these, the runs added for a study of the band edges with spin–orbit coupling (methods run: r²SCAN, r²SCAN+SOC) used 2.7 vCPU-minutes.", "A calculation may also rest on runs that weren't added for it."]}}